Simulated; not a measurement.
{"formula": "CsTlHI3", "space_group": "Cmcm", "property": "orbital make-up of the electronic states", "method": {"name": "r²SCAN+rVV10, with Löwdin's projections of the states", "program": "our DFT code", "known_error": "In our tests on 61 crystals, our DFT code and VASP agreed within 0.05 eV on a centre and 1 point on a share nine times in ten, but another choice of orbitals often changes a share by 10 to 60% of itself, and typically moves a centre by 0.1 eV, or by 0.3 for an early metal's d and 0.7 for a metal's p."}, "notes": ["Our DFT code projects the states on free atoms' orbitals, made orthogonal by Löwdin's method, and our own script averages over energy, so counts and shares are approximate.", "A shell's centre is the mean energy of the middle 80% of its filled states, over all its element's atoms, and its marks are the means around their 10% and 90% points. Its count includes its share of the bonds, so a formally empty shell has one too.", "Energies are from the valence-band top, and states are counted down to −12 eV, or −17 for Cs 5p, Tl 6s, Tl 6p and I 5p. A shell may have gaps between its marks, so its centre is a mean and needn't be a level. Weight in a distant band can pull a mark far out, and the centre too.", "The shares of the highest filled and the lowest empty state are means over any states that are degenerate with them. Those within 0.3 eV can differ, since a flatter band nearby can outweigh that state.", "The rest of the states lies in shells that aren't named, such as most elements' outer s, or in no orbital, as between the atoms. Most metals' empty p shells aren't projected on, so their neighbours' counts and shares take in part of that weight.", "The empty d shell of Cs isn't projected on, so the other atoms' shares take in part of that weight.", "These states are calculated without spin–orbit coupling, which would split Cs 5p, I 5p and Tl 6p.", "The remaining notes are on the crystal's structure and ground state.", "Without spin–orbit coupling, the gap in r²SCAN+rVV10 of a halide of Tl or Pb is typically about 10% too narrow.", "With spin–orbit coupling a gap in r²SCAN+rVV10 is usually too narrow, so it needn't be nearer the real one than the gap without."], "structure": {"cell": {"a": 5.358, "b": 17.228, "c": 11.272}, "sites": [["Cs", "4c", 0, 0.2526, 0.25], ["Tl", "4a", 0, 0, 0], ["H", "4c", 0, 0.6251, 0.25], ["I", "4c", 0, 0.8984, 0.25], ["I", "8f", 0, 0.3712, 0.5794]], "relaxed_in": "r²SCAN+rVV10", "starting_structure": "a calculated one from the Alexandria database"}, "values": {"filled_shells": {"Cs 5p": {"electrons_per_atom": 6.0, "centre_eV": -7.94, "lower_mark_eV": -8.0, "upper_mark_eV": -7.9}, "Tl 6s": {"electrons_per_atom": 2.0, "centre_eV": -4.08, "lower_mark_eV": -5.1, "upper_mark_eV": -0.4}, "Tl 6p": {"electrons_per_atom": 0.9, "centre_eV": null, "lower_mark_eV": null, "upper_mark_eV": -1.3}, "H 1s": {"electrons_per_atom": 0.7, "centre_eV": -5.37, "lower_mark_eV": -5.5, "upper_mark_eV": -5.0}, "I 5p": {"electrons_per_atom": 5.4, "centre_eV": -1.62, "lower_mark_eV": -3.8, "upper_mark_eV": -0.6}}, "shares_within_0.3_eV_of_the_valence_band_top_percent": {"I 5p": 79, "Tl 6s": 18, "Tl 6p": 1, "the rest": 2}, "shares_within_0.3_eV_of_the_conduction_band_bottom_percent": {"Tl 6p": 61, "I 5p": 9, "H 1s": 7, "the rest": 23}, "shares_of_the_highest_filled_state_percent": {"I 5p": 80, "Tl 6s": 18, "the rest": 1}, "shares_of_the_lowest_empty_state_percent": {"Tl 6p": 48, "H 1s": 15, "I 5p": 10, "the rest": 27}}, "ground_state": {"method": "r²SCAN+rVV10", "program": "our DFT code", "energy_above_hull_meV_per_atom": 80, "magnetic_order": "none"}, "notes_on_the_results": {"notes": ["Part of Tl 6p lies far down, among the s bands, which pull its lower mark down to −11.9 eV, and can pull its centre too, which comes out at −3.33 eV, so neither is given as a value.", "The highest energy at which Cs 5p holds most of the states is −7.83 eV, and the next band begins 2.30 eV above that."]}, "run_times": {"this_property": ["Our DFT code, r²SCAN+rVV10 single point with density of states (12 atoms, 75 k-points, 605-point k-mesh for the density of states): 83 s on 16 vCPUs (Intel Xeon)."]}}